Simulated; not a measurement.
{"formula": "BaSr2TcO6", "space_group": "Pc", "property": "magnetic ground state among collinear orders", "method": {"name": "r²SCAN", "program": "dft", "known_error": "On oxides and halides that come out as metals without a U in our tests, it told rightly whether a magnet has a net moment or is an antiferromagnet in 25 of 44, and gave moments to 32 of 38 that have no magnetic order. Its competing phases and elements may have used any of our builds. Put on one zero, their energies agreed within 0.13 meV per atom in nine of ten, but about one magnetic run in fifty ended in another state."}, "notes": ["The moments are spins alone, and a site's is that within a sphere whose radius is about 0.4 of its atom's shortest bond. That holds only a third to three quarters of a 4d or 5d ion's spin.", "A label such as O1 counts that element's sites, in the structure's order.", "The polarisation is averaged over about 0.1 eV.", "Without a U, r²SCAN can turn an insulating oxide or halide with moments into a metal.", "r²SCAN can give a metal moments that are too large, or that the real one lacks, and can choose the wrong order."], "caution": "Some of these results are doubtful; see the notes after them.", "structure": {"cell": {"a": 5.937, "b": 6.026, "c": 10.253, "beta": 124.43}, "sites": [["Ba", "2a", 0, 0.2275, 0], ["Sr", "2a", 0.2547, 0.2389, 0.7505], ["Sr", "2a", 0.5177, 0.304, 0.5032], ["Tc", "2a", 0.7569, 0.2489, 0.2535], ["O", "2a", 0.0706, 0.2275, 0.4711], ["O", "2a", 0.4691, 0.2811, 0.0322], ["O", "2a", 0.54, 0.0813, 0.2972], ["O", "2a", 0.6062, 0.4938, 0.7978], ["O", "2a", 0.8682, 0.017, 0.7003], ["O", "2a", 0.9714, 0.4441, 0.2219]], "relaxed_in": "r²SCAN", "starting_structure": "a calculated one from the Open Quantum Materials Database"}, "values": {"magnetic_order": "ferromagnetic", "kind_of_order_is_decided_in_this_method": false, "net_moment_μB_per_formula_unit": 1.0, "magnetisation_T": 0.077, "site_moments_μB": {"Tc": 0.53, "O1": 0.04, "O2": 0.03, "O4": 0.03, "O5": 0.04}, "spin_polarisation_at_fermi_level_percent": 100, "whole_band_gap_of_the_insulating_spin_eV": 1.93, "list_of_orders": [{"order": "parallel spins", "energy_meV_per_magnetic_atom": 0}, {"order": "spins opposed in 1/3 of the Tc–Tc pairs at 5.94 Å and 2/3 at 6.02 Å", "energy_meV_per_magnetic_atom": 1.9}, {"order": "spins opposed in 2/3 of the Tc–Tc pairs at 5.94 Å and 1/3 at 6.02 Å", "energy_meV_per_magnetic_atom": 5.7}, {"order": "spins opposed in 1/3 of the Tc–Tc pairs at 5.94 Å and 1/3 at 6.02 Å", "energy_meV_per_magnetic_atom": 6.1}, {"order": "spins opposed in all of the Tc–Tc pairs at 5.94 Å and none at 6.02 Å", "energy_meV_per_magnetic_atom": 7.6}]}, "ground_state": {"method": "r²SCAN", "program": "dft", "energy_above_hull_meV_per_atom": 19}, "notes_on_the_results": {"notes": ["By their coarse meshes of k-points, the list's energies can be several meV off.", "The magnetic order is undecided, since the lowest states are too close to rank with confidence. One of them has opposed spins and no net moment, and the values are for another.", "This is the lowest state found from 14 collinear starts. The list's distances and energies, per Tc, are from rougher runs with fewer k-points, on the structure relaxed from parallel spins. With the full k-points, and relaxed only where that promised a gain, the best other state lies 1.8 meV per Tc higher. The gap depends on the order: in r²SCAN and on the same k-points, another state, with opposed spins and no net moment, has a gap of 0.20 eV. The list leaves out further states, from +7.7 up.", "It is a half-metal, with its gap in the minority spin."]}}